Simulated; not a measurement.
{"step": "H2* + F* → HF* + H*", "covered_by": "F*, 12 in the cell, or 10.8 a nm²", "face": "Mo(321)", "about": "Part of a network of reactions for the thermal atomic layer deposition of Mo on itself. The slab was cut from the crystal at rev-vdW-DF2's lattice (a = 3.149 Å), and is 8.2 Å thick, with its lowest 45% of atoms held. It has narrow (110) terraces, between close-packed steps. In rev-vdW-DF2's tests of this slab with Cl, CO and an adatom, a finer k-mesh than the energies' moved an energy of adsorption by up to 0.02 eV (0.9%), a wider cell (where the site was the same) by 0.010 eV (0.5%), and more held layers by 0.007 eV (0.4%), where the percentages are of those energies' mean size.", "method": "Plane-wave PAW DFT in our DFT code. rev-vdW-DF2 made the structures and vibrations, from starts that learned potentials proposed, and r²SCAN+rVV10, optB88-vdW and RPBE are single points on those structures. optB88-vdW is close kin to rev-vdW-DF2, so their agreement shows little. RPBE has no dispersion, so it binds large fragments too weakly, to the slab and to each other. A star marks what is adsorbed. Energies are electronic, with no zero-point energy unless they say so. PET-MAD ran with D3 dispersion. The slab is Mo66, with its lowest 30 atoms held, in a cell of 1.11 nm² by 25 Å, with a dipole correction. Its k-mesh is 2×2 shifted for structures and 3×3 for energies, which are extrapolated from a Gaussian smearing of 0.2 eV. Each energy had a search for lower electronic states. rev-vdW-DF2's also tested for a magnet, and the other methods have spin only where it found one. In a bond or a structure the slab's atoms are marked (s) and the layer's (l), and z is from the slab's highest atom under the layer alone. Atoms count as bonded within 1.22 times the sum of their covalent radii plus 0.1 Å, and hollows of different stacking aren't told apart. Wavenumbers are with the slab held still, so by the reduced mass the stretch of a bond to one of its atoms is too low, by up to about half where that atom is much the lighter. The layer is held still too, so the stretch of a heavy atom's bond to one of its light atoms can be several times too low. The layer's copies are spectators, and whatever the equation names is added to them. Every structure has that same count, which stay whole on the slab but are arranged anew, and its energy is taken against the layer alone, as its own search arranged it, which needn't be the lowest way. What is added can squeeze the spectators into the rest of a small cell, which can cost more than on a wide face at this coverage. Only a metal atom that is added, bare or in a complex, may bond to spectators, and not if one of its ligands is their like. Any other bond to one counts as another species, and so as another step. Whether such a layer would form, or last at a process's temperature, isn't tested here. Each reactant and product is at its lowest found, in a cell of its own with the whole layer. But H2* was sought by landing the free molecule, so a lower form may lie behind a barrier. A path may pass through such a form, and the values still count from the given one.", "the_layer_alone_in_rev-vdW-DF2": {"copies_by_their_bonds": {"F to 2 Mo": 6, "F to 3 Mo": 6}}, "search": "The learned potential PET-MAD began 18 scans and 40 guesses with the bonds half made, tried tops in 64 further arrangements of the spectators, and refined the lowest. A further search put DFT's top on the clean face among the spectators. DFT tried only the lowest few paths, and a lower one may exist. Moves between sites, of the spectators too, are taken to be faster than the step.", "known_errors": ["Against 15 barriers of small molecules on Ru, Rh, Ir and NiAl, derived from measurements (three are those of functionals that match molecular beams, one of them RPBE), the mean absolute error was 0.41 eV (46% of the mean size) in rev-vdW-DF2, 0.50 (55%) in r²SCAN+rVV10, 0.35 (39%) in optB88-vdW and 0.16 (18%) in RPBE. On average rev-vdW-DF2 put the 7 from the gas 0.56 eV (77%) too low, the 5 splittings on the surface 0.29 eV (31%) too low and the 3 recombinations 0.28 eV (22%) too high. In rev-vdW-DF2, 29 differences between them of over 0.2 eV (0.87 on average) were 58% off, and 86% had the right sign. So rev-vdW-DF2 missed our pass mark (0.2 eV and 25%, with differences under 50% off and 85% right in sign). RPBE met it. Trends between faces are barely tested. No measured case had a halogen, a precursor or a large ligand, or was on Mo or a silicide.", "That check is of clean faces. Among spectators only two values were checked, water's binding among O on Ru and CO's barrier to burning among O on Rh (with 0.44 of a layer, against the measured 0.5), and the mean absolute error was 0.18 eV (20% of the mean size) in rev-vdW-DF2, 0.33 (37%) in r²SCAN+rVV10, 0.18 (21%) in optB88-vdW and 0.27 (30%) in RPBE. These are too few for a pass.", "A lower arrangement may exist. A fragment that is no step's reactant has seldom had such a start.", "Of 161 random states and tops on covered faces, a search twice as long from another seed found one lower by over 0.1 eV for 29 (18%), by 1.12 eV at most, and only a higher one for 25. It found one for 1 of the 2 that had none.", "In 14 random cases with no spin in the narrower cells, VASP's r²SCAN+rVV10 gave the saddles' heights over their two ends within 0.008 eV of this program's on average (1.0% of their mean size), and 0.04 eV at worst."], "outcome": "The top is a saddle that was converged on DFT's forces, with a negative curvature along its mode. DFT relaxations from its two sides gave the structures before and after it. Those could stop at 0.05 eV/Å, so either may be a shelf and no true minimum.", "top_above_the_reactants_eV": {"covered": {"rev-vdW-DF2": 0.95, "r²SCAN+rVV10": 0.94, "optB88-vdW": 1.07, "RPBE": 1.11, "range": "0.17 eV, 17% of their mean size (0.13 eV without RPBE)"}, "clean": {"rev-vdW-DF2": 1.39, "r²SCAN+rVV10": 1.5, "optB88-vdW": 1.42, "RPBE": 1.31}}, "top_above_the_products_eV": {"covered": {"rev-vdW-DF2": 0.69, "r²SCAN+rVV10": 0.65, "optB88-vdW": 0.69, "RPBE": 1.01, "range": "0.36 eV, 47% of their mean size (0.04 eV without RPBE)"}, "clean": {"rev-vdW-DF2": 0.35, "r²SCAN+rVV10": 0.36, "optB88-vdW": 0.32, "RPBE": 0.32}}, "reaction_energy_eV": {"covered": {"rev-vdW-DF2": 0.27, "r²SCAN+rVV10": 0.3, "optB88-vdW": 0.38, "RPBE": 0.1, "range": "0.28 eV, 107% of their mean size (0.11 eV without RPBE)", "signs": "agree"}, "clean": {"rev-vdW-DF2": 1.04, "r²SCAN+rVV10": 1.14, "optB88-vdW": 1.1, "RPBE": 0.99}}, "rise_of_the_top_from_the_clean_face_eV": {"rev-vdW-DF2": 1.15, "r²SCAN+rVV10": 1.16, "optB88-vdW": 1.18, "RPBE": 1.53, "range": "0.38 eV, 30% of their mean size (0.03 eV without RPBE)", "signs": "agree"}, "rates": {"about": "By transition-state theory, at kT/h over the highest in free energy of the top and the two sides, with no tunnelling, diffusion or count of equivalent paths. Where two fragments meet, a constant is per site, and is to be multiplied by both coverages. The adsorbate's atoms vibrate harmonically on a rigid slab, with imaginary modes and those under 50 cm⁻¹ raised to that, which understates the entropy of what is loosely bound. They leave out the layer's own vibrations and the entropy of its arrangements.", "°C": [200, 300, 400], "forward": {"rev-vdW-DF2_zero_point_change_to_the_top_eV": -0.01, "rev-vdW-DF2_prefactor_over_the_top_at_300_°C_per_s": "4.8e+10", "log10_rate_constant_per_s": {"rev-vdW-DF2": [0.8, 2.4, 3.5], "r²SCAN+rVV10": [0.9, 2.5, 3.6], "optB88-vdW": [-0.4, 1.4, 2.6], "RPBE": [-0.9, 1.0, 2.3], "range": [1.8, 1.5, 1.3], "range_without_RPBE": [1.3, 1.1, 1.0]}}, "backward": {"rev-vdW-DF2_zero_point_change_to_the_top_eV": -0.13, "rev-vdW-DF2_prefactor_over_the_top_at_300_°C_per_s": "4.9e+11", "log10_rate_constant_per_s": {"rev-vdW-DF2": [5.8, 6.8, 7.5], "r²SCAN+rVV10": [6.2, 7.1, 7.8], "optB88-vdW": [5.7, 6.8, 7.5], "RPBE": [2.4, 4.0, 5.1], "range": [3.8, 3.1, 2.7], "range_without_RPBE": [0.5, 0.3, 0.3]}}}, "in_rev-vdW-DF2": {"apart": {"H2*": "it lies clear of the slab", "F*": "F to 2 Mo", "HF*": "no bond to the slab", "H*": "H to 3 Mo"}, "along_the_path": {"before": {"eV_against_the_top_on_the_structures_mesh": -0.6, "parting_H1–H2_Å": 0.81, "forming_H2–F3_Å": 2.22, "bonded": "H to 1 Mo (×2); F to 2 Mo"}, "top": {"eV_against_the_top_on_the_structures_mesh": 0.0, "parting_H1–H2_Å": 1.04, "forming_H2–F3_Å": 1.18, "bonded": "H to 2 Mo; F to 2 Mo"}, "after": {"eV_against_the_top_on_the_structures_mesh": -0.29, "parting_H1–H2_Å": 1.61, "forming_H2–F3_Å": 0.95, "bonded": "H to 2 Mo"}}, "at_the_top": {"bonds_to_the_slab_Å": {"H1–Mo(s)": [1.97, 2.07], "F3–Mo(s)": [2.39, 2.4]}, "own_bonds_Å": {"H2–F3": 1.18}, "bader_charge_e": -0.63, "bader_charges_e": {"H1": -0.38, "H2": 0.45, "F3": -0.7}, "work_function_eV": {"the_layer_alone": 5.55, "with_it": 5.84}, "wavenumbers_cm-1": "654i 143 209 410 530 714 1105 1283 1333", "to_the_nearest_spectators_Å": ["F3–F(l) 2.55", "F3–F(l) 2.72", "H2–F(l) 2.84"], "structure_Å": "H1 0.00 0.00 0.64; H2 -0.82 -0.64 0.70; F3 -1.73 -1.39 0.80; Mo(s) -0.73 1.05 -0.86; Mo(s) 1.19 -0.76 -0.88; Mo(s) -1.80 -1.53 -1.60; Mo(s) -3.81 -2.25 -0.02; F(l) -3.02 -3.45 1.54; F(l) -2.72 1.09 0.25; F(l) 1.25 -2.53 0.27"}}, "notes": ["H2* is bound differently on the clean face (H to 1 Mo (×2)), so the two faces' values are of unlike states.", "HF* is bound differently on the clean face (F to 1 Mo), so the two faces' values are of unlike states."], "doubts": ["Some of these results are doubtful; see the notes after them."], "notes_on_the_results": {"doubts": ["On PET-MAD 8 of 40 starts of H2* on the clean face broke up, so it may split as it lands. Its state is only the lowest that stayed whole."]}, "run_times": ["a search for a fragment's layers with the learned potential PET-MAD (92 atoms): 2,393 s on 16 vCPUs (AMD EPYC).", "anneals by molecular dynamics, and relaxations with a learned potential, and not DFT (78 atoms): 131 s on one shared H100.", "relaxations with a learned potential, and not DFT (78 atoms): 2 s on one shared H100.", "rev-vdW-DF2 relaxation of a slab in our DFT code, 4 runs (78 atoms): 88 to 220 s each on 16 vCPUs (AMD EPYC).", "rev-vdW-DF2 single point on a slab in our DFT code, with a search for lower electronic states, 3 runs (78 to 81 atoms): 23 to 538 s each on 16 vCPUs (AMD EPYC).", "a search for a fragment's poses with the learned potential PET-MAD (68 atoms): 191 s on 16 vCPUs (AMD EPYC).", "a search for a step's saddles with the learned potential PET-MAD, 3 runs (69 to 81 atoms): 638 to 1,464 s each on 16 vCPUs (AMD EPYC, Intel Xeon).", "a search for a fragment's poses among spectators with the learned potential PET-MAD (80 atoms): 392 s on 16 vCPUs (AMD EPYC).", "rev-vdW-DF2 search for a saddle and its ends in our DFT code, with the learned potential PET-MAD choosing the steps, 3 runs (81 atoms): 649 to 2,589 s each on 16 vCPUs (AMD EPYC, Intel Xeon).", "r²SCAN+rVV10 single point on a slab in our DFT code, with a search for lower electronic states, 2 runs (78 to 81 atoms): 198 to 287 s each on 16 vCPUs (AMD EPYC, Intel Xeon).", "optB88-vdW single point on a slab in our DFT code, with a search for lower electronic states, 2 runs (78 to 81 atoms): 79 to 85 s each on 16 vCPUs (AMD EPYC).", "RPBE single point on a slab in our DFT code, with a search for lower electronic states, 2 runs (78 to 81 atoms): 47 to 56 s each on 16 vCPUs (AMD EPYC).", "rev-vdW-DF2 force constants of an adsorbate by finite differences in our DFT code (81 atoms): 348 s on 16 vCPUs (AMD EPYC)."]}